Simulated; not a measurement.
{"material": "amorphous Sb₅₅P₈Se₂₅S₁₂", "family": "selector and phase-change alloys", "design": {"base": "Sb", "second": "P", "second_percent": 8, "third": "Se", "third_percent": 25, "fourth": "S", "fourth_percent": 12}, "nominal_atomic_percent": {"P": 8.0, "S": 12.0, "Sb": 55.0, "Se": 25.0}, "method": "One cell of this glass, which learned potentials quenched from the melt and DFT then relaxed. One cell's values scatter about the glass's. The melts were cooled under a load, which was chosen to bring six trial glasses near their measured densities. So fast a quench leaves more disorder than a real glass has, and the composition may really crystallise or unmix. VASP then calculated the cells in r²SCAN+rVV10 at one k-point, without spin. A cell counts as relaxed if no force is over 0.15 eV/Å. A learned potential proposes how the ions follow a strain or a field, and directions in which it slides are pinned. That can leave one cell's modulus a fifth too high. The moduli are Voigt's averages, an upper bound. Neighbours are counted within 0.4 Å of the sum of their covalent radii but not across four-membered rings, and their means are over the atoms. The mean bond length averages each kind of bond's median. The formation energy is from the elements' crystals and molecules, whose runs had their own cutoff and k-meshes, with no correction. The electrons' responses are plain r²SCAN's. The spectrum is of independent electrons on a finer mesh, with the empty bands raised by HSE06's shift. Tauc's line is fitted where α is 100,000 to 400,000 per cm. The index is at 1550 nm, from that spectrum alone. The index leaves out the defects' absorption, below the Tauc gap or under 0.25 eV in r²SCAN. A nearly gapless cell's index can be a fifth from the others'.", "check_against_measurements": {"summary": "Against measurements on chalcogenide films and glasses, this method's mean error, and its root-mean-square error in a change, were: density 3% low and 4% (32 cases, and 1 with no value); Young's modulus 14% low and 20% (32 cases); index 7% high and 11% (18 cases); dielectric constant κ 4% high and 24% (8 cases, and 2 with no value); Tauc gap 22% low and 29% (27 cases). Over amorphous materials of all sorts, they were 1% high and 2% for 50 bond lengths, and 1% high and 13% for 53 coordination numbers. Between like materials the Tauc gap did no better than predicting no change. There were too few cases to judge dielectric constant κ. No formation energy or thermal conductivity was compared.", "properties": {"density": {"bar": "met", "least_change_taken_as_resolved": "10%"}, "Young's modulus": {"bar": "missed, with an error in a change of 20%, against a bar of 13% and 44% for predicting no change", "least_change_taken_as_resolved": "22%"}, "refractive index": {"bar": "missed, with an error in a change of 11%, against a bar of 3.5% and 22% for predicting no change", "least_change_taken_as_resolved": "13%"}, "mean bond length": {"bar": "missed, with an error in a change of 2.7% among films, against a bar of 2% and 22% for predicting no change", "least_change_taken_as_resolved": "4%"}, "mean coordination number": {"bar": "missed, with an error in a change of 13% (15% among films), against a bar of 10% and 69% for predicting no change", "least_change_taken_as_resolved": "17%"}}, "failed": {"Tauc gap, between like materials": "an error in a change of 29%, against a bar of 9% and 24% for predicting no change"}}, "atoms_in_the_cell": {"P": 8, "S": 12, "Sb": 56, "Se": 25}, "density_g_per_cm3": 5.189, "youngs_modulus_gpa": 27.322, "mean_coordination": 2.812, "mean_bond_length_angstrom": 2.678, "formation_energy_ev_per_atom": -0.047, "refractive_index": 4.51, "tauc_gap_ev": 0.516, "bulk_modulus_gpa": 20.671, "shear_modulus_gpa": 10.675, "hse06_gap_between_levels_at_gamma_ev": 0.621, "failures": ["It gave no response to a field. The electrons didn't reach self-consistency."], "structure_from_the_learned_potential": {"cubic_cell_side_angstrom": 14.186, "positions_angstrom": {"P": [[4.289, 8.02, 13.375], [10.086, 10.15, 7.913], [5.859, 7.432, 11.946], [8.575, 8.778, 7.052], [13.896, 12.871, 5.13], [13.078, 11.016, 5.907], [2.342, 2.181, 4.968], [0.723, 13.674, 6.935]], "S": [[5.81, 13.04, 9.555], [0.201, 3.863, 12.509], [3.078, 1.457, 10.184], [2.178, 12.335, 9.91], [8.817, 2.588, 13.156], [7.546, 4.146, 7.855], [9.23, 11.539, 9.188], [2.153, 2.662, 7.005], [12.557, 5.95, 9.607], [4.897, 13.127, 1.271], [7.951, 7.563, 8.602], [8.261, 13.559, 11.549]], "Sb": [[12.072, 9.079, 9.669], [11.059, 13.431, 9.037], [11.875, 2.286, 0.879], [3.306, 9.974, 12.046], [10.83, 3.736, 4.551], [10.905, 6.323, 1.649], [7.936, 1.729, 7.416], [6.781, 7.96, 2.445], [6.174, 0.982, 0.679], [1.158, 0.131, 11.002], [2.809, 4.361, 3.609], [9.874, 0.338, 13.138], [2.488, 5.319, 10.632], [12.387, 7.423, 13.237], [0.741, 11.274, 7.957], [12.106, 14.076, 3.636], [1.748, 10.536, 0.353], [3.059, 14.107, 2.624], [7.411, 5.799, 13.349], [4.403, 9.873, 1.864], [9.901, 8.581, 11.897], [3.251, 5.66, 13.397], [10.514, 11.194, 5.596], [6.401, 12.632, 3.959], [3.044, 7.586, 2.934], [1.19, 11.957, 2.97], [3.822, 14.041, 8.464], [9.656, 3.749, 1.904], [1.836, 1.268, 0.441], [6.469, 2.533, 3.291], [3.27, 4.885, 7.422], [11.651, 7.877, 5.789], [8.19, 2.997, 10.76], [0.518, 5.682, 0.063], [5.224, 4.819, 5.201], [13.093, 3.531, 8.992], [1.156, 5.728, 5.664], [1.884, 8.501, 5.387], [5.248, 5.807, 9.97], [4.613, 0.981, 4.965], [12.691, 10.128, 0.145], [12.804, 5.705, 3.755], [8.916, 11.104, 0.686], [9.514, 7.61, 3.772], [14.089, 3.534, 2.241], [4.917, 10.306, 9.021], [13.817, 7.344, 7.986], [11.949, 3.975, 12.733], [5.856, 11.094, 13.128], [1.951, 8.035, 9.849], [6.359, 10.043, 6.533], [9.626, 5.504, 8.069], [13.561, 9.255, 4.128], [10.77, 11.244, 12.509], [7.046, 9.573, 10.947], [5.803, 13.741, 11.971]], "Se": [[8.317, 1.451, 4.801], [5.895, 3.782, 11.75], [5.348, 1.997, 7.509], [4.092, 2.579, 0.383], [8.578, 8.137, 0.066], [9.399, 5.272, 10.755], [2.464, 13.389, 13.13], [9.021, 13.741, 1.286], [8.766, 5.474, 5.029], [7.846, 10.555, 3.44], [7.066, 12.525, 6.481], [14.006, 8.851, 11.651], [4.092, 7.862, 8.205], [12.945, 11.604, 9.71], [13.272, 2.027, 4.451], [5.966, 5.624, 1.31], [11.031, 3.124, 7.519], [4.191, 11.153, 4.216], [10.983, 10.306, 2.147], [10.627, 13.667, 6.52], [0.946, 8.232, 1.421], [11.805, 2.176, 10.866], [13.576, 0.54, 8.418], [5.45, 7.395, 4.789], [13.595, 13.337, 1.592]]}}, "structure_relaxed_by_dft": {"cubic_cell_side_angstrom": 14.449, "positions_angstrom": {"P": [[4.353, 8.292, 13.71], [10.268, 10.274, 8.168], [5.827, 7.597, 12.236], [8.759, 8.85, 7.358], [14.418, 12.827, 5.199], [13.47, 11.047, 5.988], [2.388, 2.306, 4.92], [0.785, 13.789, 7.009]], "S": [[5.932, 13.312, 9.727], [0.261, 4.173, 13.867], [3.065, 1.46, 10.139], [2.247, 12.513, 10.033], [9.047, 2.544, 13.303], [7.688, 4.138, 7.959], [9.384, 11.769, 9.26], [2.148, 2.766, 6.952], [12.882, 6.006, 9.886], [5.132, 13.586, 1.327], [8.072, 7.657, 8.884], [8.497, 13.782, 11.632]], "Sb": [[12.282, 9.187, 9.971], [11.318, 13.641, 9.07], [11.823, 2.246, 0.82], [3.546, 10.327, 12.363], [10.872, 3.736, 4.62], [11.072, 6.334, 1.665], [7.957, 1.695, 7.502], [6.76, 8.059, 2.658], [6.29, 1.258, 0.801], [1.18, 0.094, 10.96], [2.884, 4.503, 3.647], [10.049, 0.273, 13.285], [2.388, 5.578, 11.034], [12.54, 7.542, 13.527], [0.809, 11.407, 8.102], [12.562, 13.961, 3.817], [1.551, 11.577, 14.048], [3.157, 14.394, 2.534], [7.441, 6.039, 13.688], [4.721, 10.11, 2.024], [9.779, 8.732, 12.197], [2.975, 6.107, 13.784], [10.895, 11.018, 5.797], [6.609, 12.842, 4.115], [2.909, 8.016, 2.673], [1.534, 12.045, 2.495], [3.949, 14.237, 8.561], [9.722, 3.804, 1.965], [1.985, 1.392, 0.368], [6.526, 2.62, 3.487], [3.257, 4.972, 7.519], [11.768, 8.037, 5.925], [8.176, 3.004, 10.996], [0.399, 6.524, 0.555], [5.241, 4.925, 5.36], [13.44, 3.713, 9.057], [1.208, 5.823, 5.698], [1.91, 8.591, 5.316], [5.18, 5.872, 10.323], [4.6, 0.989, 4.92], [12.746, 10.246, 0.105], [13.055, 5.47, 3.567], [9.049, 11.369, 0.767], [9.766, 7.695, 3.87], [14.141, 3.061, 2.32], [5.004, 10.378, 9.075], [14.096, 7.526, 8.287], [12.385, 4.088, 13.086], [6.084, 11.358, 13.325], [1.909, 8.264, 10.099], [6.576, 10.142, 6.693], [9.799, 5.437, 8.326], [13.765, 9.211, 4.237], [10.84, 11.324, 12.666], [7.067, 9.655, 11.16], [6.064, 13.994, 12.11]], "Se": [[8.374, 1.37, 4.896], [5.904, 3.871, 12.056], [5.365, 1.989, 7.538], [4.144, 2.846, 0.528], [8.647, 8.294, 0.133], [9.579, 5.152, 10.994], [2.826, 13.892, 13.175], [9.074, 14.015, 1.175], [8.969, 5.542, 5.119], [8.078, 10.834, 3.402], [7.336, 12.605, 6.604], [14.172, 8.996, 11.928], [4.058, 8.006, 8.398], [13.207, 11.684, 9.787], [13.375, 1.839, 4.571], [5.899, 5.86, 1.311], [11.218, 3.142, 7.874], [4.415, 11.347, 4.331], [11.143, 10.51, 2.153], [10.903, 13.762, 6.598], [1.029, 9.171, 1.188], [12.91, 2.321, 11.228], [13.932, 0.448, 8.507], [5.444, 7.505, 4.939], [13.996, 13.585, 1.608]]}}, "run_times": ["melt and quench on a learned NEP in LAMMPS, and an anneal on PET-MAD-S 1.6, 6 runs (99 to 101 atoms): 752 to 999 s each on 4 vCPUs (AMD EPYC, Intel Xeon).", "r²SCAN+rVV10 relaxation in VASP, 6 runs (99 to 101 atoms): 615 to 1,136 s each on 16 vCPUs (AMD EPYC, Intel Xeon).", "r²SCAN response to a field in VASP (99 atoms): 2,426 s on 16 vCPUs (AMD EPYC).", "r²SCAN+rVV10 force constants in VASP (99 atoms): 606 s on 16 vCPUs (Intel Xeon).", "r²SCAN+rVV10 elastic constants in VASP, 6 runs (99 to 101 atoms): 770 to 1,644 s each on 16 vCPUs (AMD EPYC, Intel Xeon).", "HSE06 levels in VASP, 4 runs (99 to 101 atoms): 191 to 368 s each on 16 vCPUs (AMD EPYC, Intel Xeon).", "r²SCAN optical spectrum in VASP, 4 runs (99 to 101 atoms): 377 to 785 s each on 16 vCPUs (AMD EPYC, Intel Xeon).", "r²SCAN response to a field in VASP, with no result, 3 runs: 81 to 10,526 s each on 16 vCPUs (AMD EPYC)."]}